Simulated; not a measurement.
{"formula": "Ba2BiTaO6", "space_group": "Fm-3m", "property": "Seebeck coefficient against doping and temperature", "of": {"carriers": "electrons"}, "method": {"name": "Boltzmann equation at a constant relaxation time, on HSE06's bands with spin–orbit coupling, as our own script fitted them to its levels and r²SCAN's", "program": "The DFT code and BoltzTraP2 26.3.1", "known_error": "In our only tests with gaps over 1 eV in r²SCAN, on three oxides and TiCoSb, whose gaps reach 2.2 eV, it fell short of all 14 measured coefficients, typically by a third."}, "notes": ["BoltzTraP2 interpolated the bands from 58 k-points that symmetry leaves distinct, and misses further points near the edges by about 1 meV.", "Each mass is that of one parabolic band with as many electrons and the same conductivity or Seebeck coefficient.", "While one sign of carrier conducts, the coefficient depends on how the relaxation time changes with energy, and not on its length. The second set of values has scattering in proportion to the density of states, which in doped crystals missed measurements by more, nearly always falling short, and sometimes had the wrong sign.", "The highest power factor is sought among the dopings of 10¹⁷ to 10²¹ per cm³ that give the coefficient the carriers' own sign, and leave the Fermi level within 0.5 eV of the gap.", "Doping only moves the Fermi level in the static crystal's bands, which is crude at 10²¹ per cm³. Phonon drag and polarons are left out, and whether the crystal can be so doped or so heated isn't calculated.", "The remaining notes are on the crystal's structure and ground state.", "A real form can lie above another if it is made at high pressure or temperature. DFT can also misrank two forms, as r²SCAN puts rutile above anatase, and hcp Co above bcc.", "With spin–orbit coupling a gap in r²SCAN is usually too narrow, so it needn't be nearer the real one than the gap without."], "caution": "The crystal's structure or ground state is in some doubt; see the notes after the results.", "values": {"net_doping_per_cm3": [1e+18, 1e+19, 1e+20, 1e+21], "seebeck_coefficient_microvolt_per_K": {"300 K": [-539, -342, -162, -54], "600 K": [-641, -444, -252, -103], "900 K": [-703, -505, -310, -138]}, "seebeck_coefficient_with_scattering_by_density_of_states_microvolt_per_K": {"300 K": [-479, -284, -110, -5], "600 K": [-571, -373, -183, -37], "900 K": [-630, -432, -238, -77]}, "conductivity_over_relaxation_time_1e18_per_ohm_m_s": {"300 K": [0.051, 0.51, 4.9, 37], "600 K": [0.044, 0.44, 4.2, 34], "900 K": [0.037, 0.37, 3.6, 30]}, "fermi_level_above_the_conduction_band_bottom_eV": {"300 K": [-0.1, -0.04, 0.04, 0.2], "600 K": [-0.26, -0.14, -0.01, 0.18], "900 K": [-0.44, -0.26, -0.08, 0.15]}, "conductivity_mass_in_electron_masses": {"300 K": [0.55, 0.55, 0.58, 0.77], "600 K": [0.64, 0.64, 0.66, 0.84], "900 K": [0.76, 0.76, 0.78, 0.93]}, "seebeck_mass_in_electron_masses": {"300 K": [1.4, 1.4, 1.5, 1.8], "600 K": [1.6, 1.6, 1.6, 1.9], "900 K": [1.7, 1.7, 1.7, 1.8]}, "highest_power_factor_over_relaxation_time_1e10_W_per_m_K2_s": {"300 K": 13, "600 K": 37, "900 K": 58}, "doping_at_that_power_factor_per_cm3": {"300 K": 2e+20, "600 K": 6e+20, "900 K": 8e+20}, "seebeck_coefficient_at_that_power_factor_microvolt_per_K": {"300 K": -129, "600 K": -131, "900 K": -156}, "gap_of_these_bands_eV": 2.98}, "structure": {"cell": {"a": 8.605}, "sites": [["Ba", "8c", 0.25, 0.25, 0.25], ["Bi", "4a", 0, 0, 0], ["Ta", "4b", 0.5, 0.5, 0.5], ["O", "24e", 0.2692, 0, 0]], "relaxed_in": "r²SCAN", "starting_structure": "a calculated one from the Materials Project"}, "ground_state": {"method": "r²SCAN", "program": "dft", "energy_above_hull_meV_per_atom": 25, "magnetic_order": "none"}, "notes_on_the_results": {"notes": ["The bands are r²SCAN's, corrected by a fit to HSE06's own levels at 49 k-points. Near the edges the fit misses a point that is left out of it by about 1 meV, on average.", "The bands have a gap of 2.98 eV, against a gap of 2.31 eV in r²SCAN with spin–orbit coupling.", "Within 0.3 eV of their bottom, the conduction bands have minima at L (4 valleys). Valleys with a barrier of under 15 meV between them count as one.", "The remaining notes are on the crystal's structure and ground state.", "Another structure of this formula, one from the Materials Project in space group C2/m, lies 15 meV per atom below the crystal.", "Without spin–orbit coupling, a wide gap in r²SCAN of an oxide of Bi is typically within about 10% of the measured edge of absorption."]}, "run_times": {"this_property": ["r²SCAN+SOC single point with band energies, 2 runs (10 atoms, 4×4×4 k-mesh): 10 s (bands at 4 k-points) and 14 s (bands at 16 k-points) on 4 vCPUs (AMD EPYC).", "r²SCAN+SOC single point with band energies, 2 runs (10 atoms, 4×4×4 k-mesh): 11 s (bands at 22 k-points) and 14 s (bands at 40 k-points) on 16 vCPUs (AMD EPYC).", "Gaussian-process model of a hybrid's correction to the bands, 3 runs: 1 to 2 s each on 4 vCPUs (AMD EPYC), summing to 4 s.", "HSE06+SOC single point with band energies, 2 runs (10 atoms, 3×3×3 k-mesh, light settings): 49 s (bands at 20 k-points) and 63 s (bands at 25 k-points) on 16 vCPUs (AMD EPYC).", "BoltzTraP2, band interpolation and Boltzmann transport (10 atoms, 4 bands, 58 irreducible k-points): 3 s on 4 vCPUs (AMD EPYC).", "BoltzTraP2, band interpolation and search for valleys (10 atoms, 4 bands, 58 irreducible k-points): 2 s on 4 vCPUs (AMD EPYC).", "Together these used 39 vCPU-minutes."]}}